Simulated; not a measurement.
{"formula": "Y5Ir4Zn", "space_group": "P4/mmm", "property": "optical response and colour of a metal", "method": {"name": "r²SCAN", "program": "dft", "known_error": "In our tests on 21 metals, its reflectance near 633 nm missed the measured one by 4 percentage points in the median, but by 19 to 28 in copper, TiN and AuAl₂, and in an earlier test by 38 in VN."}, "notes": ["The spectrum is that of independent particles, without local fields or spin–orbit coupling. The free electrons' damping isn't calculated, but taken as 0.1 eV. The transitions between bands are smeared by 0.1 eV, and their lifetimes, which would smooth peaks and dips, are left out.", "A reflectance is a flat surface's at normal incidence, and the colour is that of its mirror reflection in daylight. They and ε are means over polarisations. The film is free-standing and has that mean ε, and the sunlight is AM1.5G. The sphere is far smaller than the wavelength, and a value for a range is a mean over photon energy. The dip is the lowest clear local minimum from 390 to 750 nm, and its place is only rough.", "These are the figures of the magnetic order that is given, and can change much with that order. The plasma energy and colour can be far off if the moments are false.", "The lowest plasmon is taken as the first energy at which ε₁ rises through zero with an ε₂ under 2, or under 5 if that zero is sharp. The strongest peak of energy loss can lie far higher. Over 8 eV ε₁ often grazes zero, so the plasmon can be many eV wide, and another zero could have counted. Its energy hasn't been tested against measurement."], "caution": "The crystal's structure or ground state is in some doubt; see the notes after the results.", "structure": {"cell": {"a": 3.437, "c": 17.317}, "sites": [["Y", "1a", 0, 0, 0], ["Y", "2g", 0, 0, 0.1959], ["Y", "2g", 0, 0, 0.3913], ["Ir", "2h", 0.5, 0.5, 0.0987], ["Ir", "2h", 0.5, 0.5, 0.2968], ["Zn", "1d", 0.5, 0.5, 0.5]], "relaxed_in": "r²SCAN", "starting_structure": "a calculated one from the Alexandria database"}, "values": {"unscreened_plasma_energy_of_free_electrons_eV": 3.69, "least_unscreened_plasma_energy_over_polarisations_eV": 2.96, "polarisation_of_plasmon_and_onset": "across c", "lowest_plasmon_eV": 11.24, "interband_onset_eV": null, "reflectance_percent": {"450 nm": 34, "550 nm": 50, "633 nm": 65, "650 nm": 67}, "permittivity_at_633_nm": {"ε1": -8.8, "ε2": 10}, "dip_in_reflectance": {"wavelength_nm": 430, "reflectance_percent": 34}, "interband_ε2": {"0.5 eV": 90, "0.75 eV": 59, "1 eV": 60, "1.25 eV": 36, "1.5 eV": 21, "2 eV": 9.6, "3 eV": 8.5, "5 eV": 12}, "plasmonic_quality_−ε1/ε2_at_633_nm": 0.86, "colour_CIELAB": {"L*": 77, "a*": 7, "b*": 19, "C*": 20}, "sunlight_absorbed_by_an_opaque_piece_percent": 37, "daylight_through_a_10_nm_film_percent": 44, "width_of_hyperbolic_range_eV": 0.0, "absorption_of_a_small_sphere_in_water_um2_per_um3": {"400 to 700 nm": 24, "700 to 1350 nm": 4.1}, "mean_interband_ε2_from_800_to_2500_nm": 50}, "ground_state": {"method": "r²SCAN", "program": "dft", "energy_above_hull_meV_per_atom": 54, "magnetic_order": "antiferromagnetic", "kind_of_order_is_decided_in_this_method": false}, "notes_on_the_results": {"notes": ["The free electrons' plasma energy is 3.69 eV (4.0 across c and 3.0 along c). The plasmon is given for light polarised across c, where the crystal conducts best. That polarisation's ε₁ first rises through zero at 2.47 eV, but with an ε₂ of 6.8 that is too damped to count as a plasmon. The lowest zero that is sharp, or has little loss, is the plasmon at 11.24 eV.", "Up to 8 eV, the mean ε₂ of the transitions between bands has a local peak of 14 at 4.7 eV. For light polarised across c, the ε₂ of the transitions between bands is already over 1 at 0.3 eV, the lowest energy that is looked at, so no onset is given. A clear window, in which it stays under 1 just above the plasmon, is looked for only where the plasmon lies under 5 eV.", "At 633 nm, depending on the polarisation, it reflects 63% across c and 69% along c, a contrast of 6 points.", "Between 0.5 and 5 eV, a small sphere of it in water absorbs with its most prominent peak at 2.40 eV, where its cross-section for each volume is 33 μm² per μm³ and ε is −2.8 + 7.7i for the polarisation that absorbs most. By 5 eV that cross-section has risen further, to 45. The sphere's plasmon needs ε₁ near −3.5 and a small ε₂.", "From 0.39 eV to 1.01 eV, ε₁ is negative for one polarisation and positive for another, and that is the widest of several such stretches. But to count as hyperbolic it has to be larger in size than ε₂ in both, and no such range is 0.05 eV wide. Within that stretch it comes nearest at 0.80 eV, where ε is −46 + 57i across c and 67 + 72i along c.", "The remaining notes are on the crystal's structure and ground state.", "The magnetic order is undecided, since the lowest states are too close to rank with confidence. DFT often gives a metal weak moments that the real one lacks, so this one's may not be real."]}, "run_times": {"this_property": ["r²SCAN single point with independent-particle optics (10 atoms, 400 k-points, 175 bands, k·p interpolation between the k-points, spin-polarised): 6.2 min on 4 vCPUs (AMD EPYC)."]}}